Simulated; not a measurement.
{"formula": "VMo5Al2", "space_group": "P-4m2", "property": "relaxed structure and formation energy", "method": {"name": "r²SCAN", "program": "dft", "known_error": "On alloys and other crystals with few anions or none in our tests, it missed measured formation enthalpies by 0.05 eV per atom and volumes by 1.5% on average. Its competing phases and elements may have used one too. Put on one zero, their energies agreed within 0.13 meV per atom in nine of ten, but about one magnetic run in fifty ended in another state."}, "notes": ["A learned potential took the relaxation's first steps, and DFT finished it. No distortion of lower symmetry was looked for, except any that an order of spins or orbitals brings, so the crystal may be unstable against one.", "The hull is built from a list of measured and predicted phases of these elements, in the same method. Most of those were relaxed by a learned potential and then loosely by DFT, which in a few left the potential's cell as it was.", "In our tests the cohesive energies of 22 transition metals missed by 0.4 eV per atom on average, and a compound carries its elements' errors in proportion.", "The states at the Fermi level are averaged over about 0.1 eV.", "A label such as Mo1 counts that element's sites, in the structure's order.", "The formation energy is relative to bcc V, bcc Mo and fcc Al.", "Our list of phases has no other structure of this formula, so none was compared."], "structure": {"cell": {"a": 4.939, "c": 4.878}, "sites": [["V", "1a", 0, 0, 0], ["Mo", "1d", 0, 0, 0.5], ["Mo", "4k", 0.2495, 0.5, 0.2516], ["Al", "2g", 0, 0.5, 0.7554]], "relaxed_in": "r²SCAN", "before_relaxation": {"source": "a calculated one from the Open Quantum Materials Database", "space_group": "P-4m2", "cell": {"a": 4.969, "c": 4.891}, "sites": [["V", "1a", 0, 0, 0], ["Mo", "1d", 0, 0, 0.5], ["Mo", "4k", 0.2495, 0.5, 0.2514], ["Al", "2g", 0, 0.5, 0.7552]]}}, "values": {"formation_energy_eV_per_atom": -0.274, "energy_above_hull_meV_per_atom": 0, "cohesive_energy_eV_per_atom": 5.27, "band_gap_eV": 0.0, "states_at_fermi_level_per_eV_per_atom": 0.3, "unenhanced_sommerfeld_coefficient_mJ_per_K2_per_mol_of_atoms": 0.71, "density_g_per_cm3": 8.16, "volume_Å3_per_atom": 14.87, "magnetic_order": "none", "dimensions_of_bonding": 3, "is_polar": false, "nearest_neighbours_Å": {"V–Mo": 2.44, "Mo–Mo": 2.46, "Mo–Al": 2.72}, "neighbours": {"V": "10 Mo (2 at 2.44 and 8 at 3.02 Å, the nearest two 180° apart) and 4 Al at 2.74 Å", "Mo1": "2 V at 2.44 Å (180° apart), 4 Al at 2.77 Å and 8 Mo at 3.01 Å", "Mo2": "8 Mo (2 at 2.46 to 2.47 and 6 at 2.99 to 3.01 Å), 4 Al (1 at 2.72, 1 at 2.75 and 2 at 2.76 Å) and 2 V at 3.02 Å", "Al": "10 Mo at 2.72 to 2.77 Å and 2 V at 2.74 Å [icosahedron]"}, "lowest_mixture_of_other_formulas": [{"formula": "Mo3Al", "space_group": "Pm-3n", "share_of_atoms": 0.5, "formation_energy_eV_per_atom": -0.257, "structure_is_from": "the Materials Project"}, {"formula": "VMo2Al", "space_group": "Ama2", "share_of_atoms": 0.5, "formation_energy_eV_per_atom": -0.269, "structure_is_from": "OQMD"}], "energy_above_that_mixture_meV_per_atom": -11}, "notes_on_the_results": {"notes": ["The relaxed crystal is itself among the listed phases, one from OQMD.", "No lower state came from starting with parallel or opposed spins."]}, "run_times": {"relaxation_and_ground_state": ["The learned potential PET-OMat, first guess at the structure, which DFT may not use (8 atoms): 8 s on 4 vCPUs (AMD EPYC).", "r²SCAN single point, 10 runs: from 8 s (8 atoms, 256 k-points, light settings) to 39 s (16 atoms, 128 k-points, spin-polarised, light settings) on 4 vCPUs (AMD EPYC), summing to 3.4 min.", "r²SCAN single point (16 atoms, 128 k-points, spin-polarised, light settings): 18 s on 16 vCPUs (AMD EPYC).", "r²SCAN relaxation (8 atoms, 320 k-points, 4 steps): 16 s on 4 vCPUs (AMD EPYC).", "r²SCAN relaxation (8 atoms, 686 k-points, 4 steps): 10 s on 16 vCPUs (AMD EPYC).", "r²SCAN single point with band energies (8 atoms, 360 k-points, bands at 186 k-points): 22 s on 4 vCPUs (AMD EPYC).", "Together these used 24 vCPU-minutes."]}}